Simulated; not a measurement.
{"series": "Responses to fields and strains: AlN with n B on cation sites, in a cell of 48 formula units, with the dopants in quasi-random arrangement 2, stress-free", "what_changes": "the number n", "about": "These values are gathered from the members' own records, and the series may have further members that aren't given here. A pair of members is compared in the methods that have both. The methods disagree on it if two put it in opposite orders, each by more than any stated margin, and it's otherwise too close to tell if one is within that margin. Signs are counted likewise. A percentage is null where the mean size is within the margin. Agreement between methods doesn't show that they're right.", "quantities": [{"quantity": "the wurtzite phase's static permittivity along c", "methods_and_checks": ["DFT, for one domain at 0 K, from structures that the learned potential PET-MAD proposed. Each functional has its own relaxations. Against measurements, the static permittivity of stress-free cells in r²SCAN+rVV10 had errors of −35 to +15% (9 values) in AlN and its alloys."], "members": [{"member": "n = 0 (Al48N48)", "r²SCAN+rVV10": 9.15, "r²SCAN": 9.17, "PBEsol": 9.79, "LDA": 9.53, "HSE06": 9.15}, {"member": "n = 4 (Al44B4N48)", "r²SCAN+rVV10": 9.53, "r²SCAN": 9.56, "PBEsol": 10.11, "LDA": 9.82, "HSE06": 9.45}, {"member": "n = 8 (Al40B8N48)", "r²SCAN+rVV10": 9.92, "r²SCAN": 10.0, "PBEsol": 10.37, "LDA": 10.05, "HSE06": 9.71}, {"member": "n = 12 (Al36B12N48)", "r²SCAN+rVV10": 10.08, "r²SCAN": 10.12, "PBEsol": 10.54, "LDA": 10.21, "HSE06": 9.86}], "agreement": {"margin": 0.05, "all methods": {"on_each_member's_sign": {"agree": 4, "disagree": 0}, "on_each_pair's_order": {"agree": 6, "disagree": 0}}, "r²SCAN against r²SCAN+rVV10": {"on_each_member's_sign": {"agree": 4, "disagree": 0}, "on_each_pair's_order": {"agree": 6, "disagree": 0}, "mean_difference": 0.0425, "mean_absolute_difference_as_percent_of_the_mean_size": 0.4, "mean_absolute_difference_in_changes_between_members_as_percent_of_their_mean_size": 6.0}, "PBEsol against r²SCAN+rVV10": {"on_each_member's_sign": {"agree": 4, "disagree": 0}, "on_each_pair's_order": {"agree": 6, "disagree": 0}, "mean_difference": 0.532, "mean_absolute_difference_as_percent_of_the_mean_size": 5.5, "mean_absolute_difference_in_changes_between_members_as_percent_of_their_mean_size": 21.7}, "LDA against r²SCAN+rVV10": {"on_each_member's_sign": {"agree": 4, "disagree": 0}, "on_each_pair's_order": {"agree": 6, "disagree": 0}, "mean_difference": 0.233, "mean_absolute_difference_as_percent_of_the_mean_size": 2.4, "mean_absolute_difference_in_changes_between_members_as_percent_of_their_mean_size": 28.6}, "HSE06 against r²SCAN+rVV10": {"on_each_member's_sign": {"agree": 4, "disagree": 0}, "on_each_pair's_order": {"agree": 6, "disagree": 0}, "mean_difference": -0.127, "mean_absolute_difference_as_percent_of_the_mean_size": 1.3, "mean_absolute_difference_in_changes_between_members_as_percent_of_their_mean_size": 24.8}}}, {"quantity": "the wurtzite phase's e33, in C/m²", "methods_and_checks": ["DFT, for one domain at 0 K, from structures that the learned potential PET-MAD proposed. Each functional has its own relaxations. Against measurements, the constants e of stress-free cells in r²SCAN+rVV10 had errors of −13 to +24% (14 values) in AlN and its alloys."], "members": [{"member": "n = 0 (Al48N48)", "r²SCAN+rVV10": 1.51, "r²SCAN": 1.46, "PBEsol": 1.59, "LDA": 1.64, "HSE06": 1.53}, {"member": "n = 4 (Al44B4N48)", "r²SCAN+rVV10": 1.43, "r²SCAN": 1.38, "PBEsol": 1.54, "LDA": 1.6, "HSE06": 1.47}, {"member": "n = 8 (Al40B8N48)", "r²SCAN+rVV10": 1.32, "r²SCAN": 1.3, "PBEsol": 1.46, "LDA": 1.53, "HSE06": 1.39}, {"member": "n = 12 (Al36B12N48)", "r²SCAN+rVV10": 1.24, "r²SCAN": 1.19, "PBEsol": 1.43, "LDA": 1.51, "HSE06": 1.35}], "agreement": {"margin": 0.015, "all methods": {"on_each_member's_sign": {"agree": 4, "disagree": 0}, "on_each_pair's_order": {"agree": 6, "disagree": 0}}, "r²SCAN against r²SCAN+rVV10": {"on_each_member's_sign": {"agree": 4, "disagree": 0}, "on_each_pair's_order": {"agree": 6, "disagree": 0}, "mean_difference": -0.0425, "mean_absolute_difference_as_percent_of_the_mean_size": 3.1, "mean_absolute_difference_in_changes_between_members_as_percent_of_their_mean_size": 9.8}, "PBEsol against r²SCAN+rVV10": {"on_each_member's_sign": {"agree": 4, "disagree": 0}, "on_each_pair's_order": {"agree": 6, "disagree": 0}, "mean_difference": 0.13, "mean_absolute_difference_as_percent_of_the_mean_size": 9.5, "mean_absolute_difference_in_changes_between_members_as_percent_of_their_mean_size": 39.1}, "LDA against r²SCAN+rVV10": {"on_each_member's_sign": {"agree": 4, "disagree": 0}, "on_each_pair's_order": {"agree": 6, "disagree": 0}, "mean_difference": 0.195, "mean_absolute_difference_as_percent_of_the_mean_size": 14.2, "mean_absolute_difference_in_changes_between_members_as_percent_of_their_mean_size": 50.0}, "HSE06 against r²SCAN+rVV10": {"on_each_member's_sign": {"agree": 4, "disagree": 0}, "on_each_pair's_order": {"agree": 6, "disagree": 0}, "mean_difference": 0.06, "mean_absolute_difference_as_percent_of_the_mean_size": 4.4, "mean_absolute_difference_in_changes_between_members_as_percent_of_their_mean_size": 32.6}}}, {"quantity": "the wurtzite phase's d33 with its plane clamped, in pm/V", "methods_and_checks": ["DFT, for one domain at 0 K, from structures that the learned potential PET-MAD proposed. Each functional has its own relaxations. Against measurements, the constants d of stress-free cells in r²SCAN+rVV10 had errors of −22 to +28% (9 values) in AlN and its alloys."], "members": [{"member": "n = 0 (Al48N48)", "r²SCAN+rVV10": 3.92, "r²SCAN": 3.81, "PBEsol": 4.48, "LDA": 4.43, "HSE06": 4.02}, {"member": "n = 4 (Al44B4N48)", "r²SCAN+rVV10": 3.59, "r²SCAN": 3.47, "PBEsol": 4.17, "LDA": 4.15, "HSE06": 3.72}, {"member": "n = 8 (Al40B8N48)", "r²SCAN+rVV10": 3.19, "r²SCAN": 3.2, "PBEsol": 3.78, "LDA": 3.77, "HSE06": 3.36}, {"member": "n = 12 (Al36B12N48)", "r²SCAN+rVV10": 2.94, "r²SCAN": 2.82, "PBEsol": 3.59, "LDA": 3.59, "HSE06": 3.16}], "agreement": {"margin": 0.05, "all methods": {"on_each_member's_sign": {"agree": 4, "disagree": 0}, "on_each_pair's_order": {"agree": 6, "disagree": 0}}, "r²SCAN against r²SCAN+rVV10": {"on_each_member's_sign": {"agree": 4, "disagree": 0}, "on_each_pair's_order": {"agree": 6, "disagree": 0}, "mean_difference": -0.085, "mean_absolute_difference_as_percent_of_the_mean_size": 2.6, "mean_absolute_difference_in_changes_between_members_as_percent_of_their_mean_size": 12.0}, "PBEsol against r²SCAN+rVV10": {"on_each_member's_sign": {"agree": 4, "disagree": 0}, "on_each_pair's_order": {"agree": 6, "disagree": 0}, "mean_difference": 0.595, "mean_absolute_difference_as_percent_of_the_mean_size": 17.4, "mean_absolute_difference_in_changes_between_members_as_percent_of_their_mean_size": 8.4}, "LDA against r²SCAN+rVV10": {"on_each_member's_sign": {"agree": 4, "disagree": 0}, "on_each_pair's_order": {"agree": 6, "disagree": 0}, "mean_difference": 0.575, "mean_absolute_difference_as_percent_of_the_mean_size": 16.9, "mean_absolute_difference_in_changes_between_members_as_percent_of_their_mean_size": 13.2}, "HSE06 against r²SCAN+rVV10": {"on_each_member's_sign": {"agree": 4, "disagree": 0}, "on_each_pair's_order": {"agree": 6, "disagree": 0}, "mean_difference": 0.155, "mean_absolute_difference_as_percent_of_the_mean_size": 4.5, "mean_absolute_difference_in_changes_between_members_as_percent_of_their_mean_size": 12.0}}}, {"quantity": "the wurtzite phase's thickness coupling kt², in %", "methods_and_checks": ["DFT, for one domain at 0 K, from structures that the learned potential PET-MAD proposed. Each functional has its own relaxations. Against measurements, the coupling of stress-free cells in r²SCAN+rVV10 had errors of −4 to +94% (7 values) in AlN and its alloys."], "members": [{"member": "n = 0 (Al48N48)", "r²SCAN+rVV10": 6.8, "r²SCAN": 6.4, "PBEsol": 7.6, "LDA": 7.9, "HSE06": 7.1}, {"member": "n = 4 (Al44B4N48)", "r²SCAN+rVV10": 5.7, "r²SCAN": 5.3, "PBEsol": 6.7, "LDA": 7.1, "HSE06": 6.1}, {"member": "n = 8 (Al40B8N48)", "r²SCAN+rVV10": 4.6, "r²SCAN": 4.5, "PBEsol": 5.7, "LDA": 6.1, "HSE06": 5.2}, {"member": "n = 12 (Al36B12N48)", "r²SCAN+rVV10": 3.9, "r²SCAN": 3.6, "PBEsol": 5.2, "LDA": 5.6, "HSE06": 4.7}], "agreement": {"margin": 0.15, "all methods": {"on_each_member's_sign": {"agree": 4, "disagree": 0}, "on_each_pair's_order": {"agree": 6, "disagree": 0}}, "r²SCAN against r²SCAN+rVV10": {"on_each_member's_sign": {"agree": 4, "disagree": 0}, "on_each_pair's_order": {"agree": 6, "disagree": 0}, "mean_difference": -0.3, "mean_absolute_difference_as_percent_of_the_mean_size": 5.7, "mean_absolute_difference_in_changes_between_members_as_percent_of_their_mean_size": 10.2}, "PBEsol against r²SCAN+rVV10": {"on_each_member's_sign": {"agree": 4, "disagree": 0}, "on_each_pair's_order": {"agree": 6, "disagree": 0}, "mean_difference": 1.05, "mean_absolute_difference_as_percent_of_the_mean_size": 20.0, "mean_absolute_difference_in_changes_between_members_as_percent_of_their_mean_size": 16.3}, "LDA against r²SCAN+rVV10": {"on_each_member's_sign": {"agree": 4, "disagree": 0}, "on_each_pair's_order": {"agree": 6, "disagree": 0}, "mean_difference": 1.42, "mean_absolute_difference_as_percent_of_the_mean_size": 27.1, "mean_absolute_difference_in_changes_between_members_as_percent_of_their_mean_size": 19.4}, "HSE06 against r²SCAN+rVV10": {"on_each_member's_sign": {"agree": 4, "disagree": 0}, "on_each_pair's_order": {"agree": 6, "disagree": 0}, "mean_difference": 0.525, "mean_absolute_difference_as_percent_of_the_mean_size": 10.0, "mean_absolute_difference_in_changes_between_members_as_percent_of_their_mean_size": 17.3}}}, {"quantity": "the wurtzite phase's C33, in GPa", "methods_and_checks": ["DFT, for one domain at 0 K, from structures that the learned potential PET-MAD proposed. Each functional has its own relaxations. Against measurements, the stiffness of stress-free cells in r²SCAN+rVV10 had errors of −16 to +14% (19 values) in AlN and its alloys."], "members": [{"member": "n = 0 (Al48N48)", "r²SCAN+rVV10": 384.0, "r²SCAN": 384.0, "PBEsol": 354.0, "LDA": 371.0, "HSE06": 381.0}, {"member": "n = 4 (Al44B4N48)", "r²SCAN+rVV10": 397.0, "r²SCAN": 396.0, "PBEsol": 369.0, "LDA": 386.0, "HSE06": 396.0}, {"member": "n = 8 (Al40B8N48)", "r²SCAN+rVV10": 413.0, "r²SCAN": 406.0, "PBEsol": 387.0, "LDA": 406.0, "HSE06": 414.0}, {"member": "n = 12 (Al36B12N48)", "r²SCAN+rVV10": 423.0, "r²SCAN": 421.0, "PBEsol": 400.0, "LDA": 419.0, "HSE06": 427.0}], "agreement": {"margin": 1.5, "all methods": {"on_each_member's_sign": {"agree": 4, "disagree": 0}, "on_each_pair's_order": {"agree": 6, "disagree": 0}}, "r²SCAN against r²SCAN+rVV10": {"on_each_member's_sign": {"agree": 4, "disagree": 0}, "on_each_pair's_order": {"agree": 6, "disagree": 0}, "mean_difference": -2.5, "mean_absolute_difference_as_percent_of_the_mean_size": 0.6, "mean_absolute_difference_in_changes_between_members_as_percent_of_their_mean_size": 16.5}, "PBEsol against r²SCAN+rVV10": {"on_each_member's_sign": {"agree": 4, "disagree": 0}, "on_each_pair's_order": {"agree": 6, "disagree": 0}, "mean_difference": -26.8, "mean_absolute_difference_as_percent_of_the_mean_size": 6.6, "mean_absolute_difference_in_changes_between_members_as_percent_of_their_mean_size": 17.3}, "LDA against r²SCAN+rVV10": {"on_each_member's_sign": {"agree": 4, "disagree": 0}, "on_each_pair's_order": {"agree": 6, "disagree": 0}, "mean_difference": -8.75, "mean_absolute_difference_as_percent_of_the_mean_size": 2.2, "mean_absolute_difference_in_changes_between_members_as_percent_of_their_mean_size": 23.3}, "HSE06 against r²SCAN+rVV10": {"on_each_member's_sign": {"agree": 4, "disagree": 0}, "on_each_pair's_order": {"agree": 6, "disagree": 0}, "mean_difference": 0.25, "mean_absolute_difference_as_percent_of_the_mean_size": 0.6, "mean_absolute_difference_in_changes_between_members_as_percent_of_their_mean_size": 17.3}}}]}